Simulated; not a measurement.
{"formula": "ScAg7Zn5", "space_group": "Imm2", "property": "relaxed structure and formation energy", "method": {"name": "r²SCAN", "program": "dft", "known_error": "On alloys and other crystals with few anions or none in our tests, it missed measured formation enthalpies by 0.05 eV per atom and volumes by 1.5% on average. Its competing phases and elements may have used any of our builds. Put on one zero, their energies agreed within 0.13 meV per atom in nine of ten, but about one magnetic run in fifty ended in another state."}, "notes": ["A learned potential took the relaxation's first steps, and DFT finished it. No distortion of lower symmetry was looked for, except any that an order of spins or orbitals brings, so the crystal may be unstable against one.", "The hull is built from a list of measured and predicted phases of these elements, in the same method. Most of those were relaxed by a learned potential and then loosely by DFT, which in a few left the potential's cell as it was.", "In our tests the cohesive energies of 22 transition metals missed by 0.4 eV per atom on average, and a compound carries its elements' errors in proportion.", "The states at the Fermi level are averaged over about 0.1 eV.", "A label such as Ag1 counts that element's sites, in the structure's order.", "The formation energy is relative to hcp Sc (ferromagnetic in r²SCAN, unlike the real metal; the moments lower that metal by about 40 meV per Sc atom), fcc Ag and hcp Zn.", "Our list of phases has no other structure of this formula, so none was compared."], "structure": {"cell": {"a": 5.094, "b": 9.137, "c": 9.222}, "sites": [["Sc", "2a", 0, 0, 0], ["Ag", "2a", 0, 0, 0.3449], ["Ag", "2a", 0, 0, 0.6499], ["Ag", "2b", 0, 0.5, 0.2843], ["Ag", "4d", 0, 0.2996, 0.5088], ["Ag", "4d", 0, 0.3457, 0.0031], ["Zn", "2b", 0, 0.5, 0.7245], ["Zn", "8e", 0.2493, 0.2515, 0.7563]], "relaxed_in": "r²SCAN", "before_relaxation": {"source": "a calculated one from the Alexandria database", "space_group": "Imm2", "cell": {"a": 5.202, "b": 9.206, "c": 9.31}, "sites": [["Sc", "2a", 0, 0, 0], ["Ag", "2a", 0, 0, 0.3426], ["Ag", "2a", 0, 0, 0.6515], ["Ag", "2b", 0, 0.5, 0.2829], ["Ag", "4d", 0, 0.3013, 0.5087], ["Ag", "4d", 0, 0.3433, 0.0033], ["Zn", "2b", 0, 0.5, 0.7246], ["Zn", "8e", 0.2492, 0.2513, 0.7563]]}}, "values": {"formation_energy_eV_per_atom": -0.102, "energy_above_hull_meV_per_atom": 27, "cohesive_energy_eV_per_atom": 2.52, "band_gap_eV": 0.0, "states_at_fermi_level_per_eV_per_atom": 0.4, "unenhanced_sommerfeld_coefficient_mJ_per_K2_per_mol_of_atoms": 0.94, "density_g_per_cm3": 8.72, "volume_Å3_per_atom": 16.51, "magnetic_order": "none", "dimensions_of_bonding": 3, "is_polar": true, "nearest_neighbours_Å": {"Zn–Zn": 2.54, "Ag–Zn": 2.64, "Sc–Ag": 3.14}, "neighbours": {"Sc": "10 Ag at 3.14 to 3.23 Å and 10 Zn (2 at 3.28, 4 at 3.46 and 4 at 3.52 Å)", "Ag1": "6 Zn (4 at 2.73 and 2 at 2.78 Å), 7 Ag (1 at 2.81, 2 at 3.13 and 4 at 3.26 Å) and 1 Sc at 3.18 Å", "Ag2": "4 Zn at 2.80 Å, 9 Ag at 2.81 to 3.21 Å and 1 Sc at 3.23 Å", "Ag3": "4 Zn at 2.64 Å, 6 Ag (2 at 2.76, 2 at 2.83 and 2 at 2.95 Å) and 2 Sc at 3.23 Å [distorted icosahedron]", "Ag4": "5 Zn (2 at 2.65 and 3 at 2.70 Å), 5 Ag at 2.76 to 3.13 Å and 2 Sc at 3.14 Å [distorted icosahedron]", "Ag5": "5 Zn (2 at 2.74, 2 at 2.81 and 1 at 2.93 Å), 8 Ag at 2.82 to 3.26 Å and 1 Sc at 3.16 Å", "Zn1": "4 Zn at 2.62 Å, 6 Ag (2 at 2.70, 2 at 2.78 and 2 at 2.93 Å) and 2 Sc at 3.28 Å [distorted icosahedron]", "Zn2": "3 Zn (1 at 2.54, 1 at 2.55 and 1 at 2.62 Å), 7 Ag at 2.64 to 2.81 Å and 2 Sc at 3.46 and 3.52 Å [icosahedron]"}, "lowest_mixture_of_other_formulas": [{"formula": "Ag", "share_of_atoms": 0.538}, {"formula": "Sc3Zn17", "space_group": "Im-3", "share_of_atoms": 0.385, "formation_energy_eV_per_atom": -0.263, "structure_is_from": "the Materials Project"}, {"formula": "ScZn3", "space_group": "Pnma", "share_of_atoms": 0.077, "formation_energy_eV_per_atom": -0.359, "structure_is_by_analogy": true}], "energy_above_that_mixture_meV_per_atom": 27}, "notes_on_the_results": {"notes": ["No lower state came from starting with parallel or opposed spins."]}, "run_times": {"relaxation_and_ground_state": ["The learned potential PET-MAD, first guess at the structure, which DFT may not use (13 atoms): 12 s on 4 vCPUs (Intel Xeon).", "r²SCAN single point, 6 runs (13 atoms): from 21 s (160 k-points, light settings) to 46 s (160 k-points, spin-polarised, light settings) on 4 vCPUs (AMD EPYC), summing to 3.6 min.", "r²SCAN single point, 4 runs: from 22 s (13 atoms, 500 k-points) to 58 s (26 atoms, 96 k-points, spin-polarised, light settings) on 16 vCPUs, summing to 2.5 min.", "r²SCAN relaxation (13 atoms, 160 k-points, 5 steps): 20 s on 16 vCPUs (AMD EPYC).", "r²SCAN single point with band energies (13 atoms, 256 k-points, bands at 228 k-points): 32 s on 16 vCPUs (Intel Xeon).", "Together these used 70 vCPU-minutes."]}}